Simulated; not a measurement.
{"step": "Ge–H + H on an anion → bare Ge + H₂, in a cell of charge +1", "site": "a dangling bond on Ge, backed by three O", "place": "5.1 Å into the amorphous GeO₂ from interface 1, Ge(001) under nitrided GeO₂", "stack": "nitrided GeO₂ on Ge(001)", "series": ["the step X–H + H on an anion → bare X + H₂, in a cell of charge +1 (X is the site's own atom), at the dangling bonds in a stack of nitrided GeO₂ on Ge(001)"], "model": "The clean cell has 193 atoms and is 11.4 × 11.4 Å in the plane. It repeats 17 Å of Ge and 11 Å of amorphous GeO₂, with no vacuum. In the plane the Ge has r²SCAN's lattice constant (a = 5.677 Å). The film is one small, fully bonded network of about 3.6 g/cm³, which stands in for the glass. It has five N atoms near interface 1 and three near interface 2, but its band edges and permittivity are taken as the pure oxide's. The channel's atoms with one, two and three bonds to O or N number 1, 7 and 0 at interface 1, and 4, 3 and 1 at interface 2. The cell is one of 48 networks that were annealed by switching bonds under a model of springs, with four H atoms on chosen sorts of site. The learned potential PET-MAD relaxed the lowest, and r²SCAN chose among eight for a low energy, a clean gap, a small field in the channel and a usual density. The cell was aged until 47 anneals and pushes with PET-MAD proposed nothing that r²SCAN put 0.01 eV lower. r²SCAN then relaxed its atoms and its period. A real interface has many local structures, and this is only one.", "method": "Plane-wave PAW DFT in our DFT code, with waves that fade out about a cutoff of 510 eV and end at 561, the one k-point (¼, ¼, ¼) and 0.01 eV of Gaussian smearing. A model of springs sketched routes for this step, with its possible partners and the sides from which they meet. A learned potential followed those, and proposed 4 routes. The meta-GGA r²SCAN took a single point at each one's top, and relaxed the ends of the lowest 2, with all atoms free in a fixed lattice. It ran a climbing-image nudged elastic band of five inner images on 2 of them, and the one with about the lowest top is given, with a preference for the named bonds and for low ends. The values in the screened hybrid HSE06 and the double range-separated hybrid HISS are single points on r²SCAN's structures. A charge's periodic images are removed by this study's own solution of Komsa and Pasquarello's model for layered dielectrics. A band edge is the bulk's in the same functional, lined up by the potential in its layer. Every functional's start, top and end were solved with a search for lower electronic states. This is one step at one site of one model, and another mechanism can be lower. The energies have no vibrations, tunnelling or temperature.", "known_errors": "Against 10 measured activation energies of H₂'s reaction with dangling bonds and of the H's loss, with zero-point terms, HSE06 was 0.35 eV off on average (16% of their size). That missed our marks, but beat predicting no change between like cases. The others' mean misses were: HISS 0.36 eV (17%), r²SCAN 0.39 eV (18%). At the Si and Ge of a channel, its barriers counted from H₂ in the gas were on average 0.33 eV too low (21%), and its energies to free an H atom 0.48 eV too high (18%). Some of the measured barriers count from H₂ dissolved in the oxide, which could move that first error by 0.1 eV (6%) either way. Those are all in Si, SiGe, SiC or SiO₂, and no other material's, passivant's or step's energy was checked. In 162 cases drawn at random, a wider search from another seed found a top over 0.1 eV lower in r²SCAN for 11, by up to 1.05 eV (65% of its barrier). In 124 cases, VASP's r²SCAN barrier on the same structures differed by 0.01 eV on average (0.9%). A site alone was relaxed once from the clean stack's structure, with no search for lower forms. ", "notes": ["In r²SCAN the program warned that the band's barrier is doubtful.", "In r²SCAN no point of the path is higher than its end, which stands for the top.", "In r²SCAN the path from the end has to climb at least 0.37 eV out of a well past the top, which is more than its barrier. So no rate is given that way.", "In r²SCAN the path passes a well of at least 0.37 eV, so it is more than one step, and only one of its tops was climbed.", "The hybrids' values are single points on r²SCAN's path.", "In HSE06, HISS and r²SCAN the top has a hole in the stack's own bands, or on atoms further from the site. Its energy then may depend on this thin cell, so no barrier or reaction energy uses it.", "In HSE06, HISS and r²SCAN the end has a hole in the stack's own bands, or on atoms further from the site. Its energy then may depend on this thin cell, so no barrier or reaction energy uses it."], "conventions": "The reaction energy is the end's less the start's. Each is this route's own local minimum, with the reactants or the products side by side, and their lowest form can lie well under it. Atoms keep their numbers in the clean stack, but for added ones and the site's own H, which follow those, and z runs across the layers. Each near atom is given in one periodic image, so a bond may cross the cell's edge. An IAO charge is an atom's charge in our DFT code's intrinsic atomic orbitals. This thin cell's gap is wider than the bulk's, so it can hold a carrier on atoms that it would leave in a thick layer.", "bonds_in_r²SCAN": {"broken": ["Ge109–H194", "O164–H195"], "formed": ["H194–H195"]}, "eV over the neutral dangling bond alone, H₂ in the gas and a hole at the valence edge of Ge": {"start": {"HSE06": -1.06, "HISS": -1.32, "r²SCAN": -0.77}}, "paths": {"r²SCAN": {"note": "These energies are of the electronic state that the band followed. With the atoms unmoved, the search for lower states lowered the top by 0.43 eV and the end by 0.43 eV. Only the start, top and end were searched.", "distance_along_it_angstrom": [0.0, 1.28, 2.47, 3.52, 4.97, 6.35, 7.57], "uncorrected_energy_eV": [0.0], "lengths_angstrom": {"Ge109–H194": [1.51, 1.52, 1.92, 2.63, 3.78, 3.54, 2.76], "O158–H195": [3.15, 2.72, 2.63, 3.1, 4.07, 4.43, 4.47], "O164–H195": [0.97, 0.98, 1.78, 2.36, 2.71, 2.96, 3.17], "H194–H195": [2.8, 1.79, 0.79, 0.75, 0.74, 0.75, 0.75]}}}, "hydrogen's_vibrations_in_r²SCAN": {"moving_atoms_with_all_others_held": ["H194", "H195"], "harmonic_modes_per_cm": {"start": [378, 694, 740, 1084, 2201, 3547], "top": [209, 263, 286, 370, 438, 4310], "end": [209, 263, 286, 370, 438, 4310]}, "zero_point_energy_to_add_eV": {"barrier": {"H": -0.172, "D": -0.121}, "reverse_barrier": {"H": 0.0, "D": 0.0}, "reaction_energy": {"H": -0.172, "D": -0.121}}}, "electrons_in_HSE06": {"gap of Ge, eV": 0.67, "start": {"iao_charges": {"H194": -0.09, "H195": 0.45, "Ge109": 1.37, "O158": -0.82}}, "top": {"iao_charges": {"H194": -0.01, "H195": 0.01, "Ge109": 1.24, "O158": -0.81}, "hirshfeld_spins": {"Ge109": 0.54, "O155": 0.13, "O158": 0.12}}, "end": {"iao_charges": {"H194": -0.01, "H195": 0.01, "Ge109": 1.24, "O158": -0.81}, "hirshfeld_spins": {"Ge109": 0.54, "O155": 0.13, "O158": 0.12}}}, "ends_in_r²SCAN": {"start": [{"atom": "H194", "bonds_angstrom": {"Ge109": 1.511}}, {"atom": "H195", "bonds_angstrom": {"O164": 0.974}}, {"atom": "Ge109", "bonds_angstrom": {"H194": 1.511, "O143": 1.732, "O155": 1.755, "O158": 1.784}, "bond_angles_degrees": [100.0, 106.1, 111.1, 111.5, 113.6, 113.7]}, {"atom": "O158", "bonds_angstrom": {"Ge121": 1.708, "Ge109": 1.784}, "bond_angles_degrees": [126.4]}], "end": [{"atom": "H194", "bonds_angstrom": {"H195": 0.747}}, {"atom": "H195", "bonds_angstrom": {"H194": 0.747}}, {"atom": "Ge109", "bonds_angstrom": {"O143": 1.757, "O158": 1.783, "O155": 1.789}, "bond_angles_degrees": [102.0, 108.7, 109.3]}, {"atom": "O158", "bonds_angstrom": {"Ge121": 1.744, "Ge109": 1.783}, "bond_angles_degrees": [114.6]}]}, "near_atoms_in_r²SCAN_angstrom": {"start": {"H195": [0.85, -2.85, -1.47], "H194": [1.51, -0.29, -0.56], "O190": [-1.38, -2.2, -0.12], "O156": [-1.58, 1.13, -1.55], "O169": [-1.46, 1.94, 1.04], "Ge130": [-0.09, -2.96, 0.76], "O151": [0.46, -2.09, 2.13], "Ge117": [-1.66, 2.58, -0.56], "O164": [1.23, -3.0, -0.59], "O182": [-1.8, -0.54, 2.54], "Ge127": [-0.56, 1.05, -2.95], "Ge109": [2.88, -0.27, -1.19], "O144": [2.52, 1.03, 1.85], "O142": [-0.32, -0.63, -3.25], "O192": [0.94, 1.89, -2.69], "O143": [2.77, -0.21, -2.92], "O155": [3.92, 1.0, -0.57], "Ge136": [4.16, 1.1, 1.18], "O158": [3.78, -1.8, -0.98], "Ge121": [3.12, -3.3, -0.51], "O150": [-0.3, -4.66, 1.03], "O147": [3.13, -3.52, 1.18], "O191": [1.3, -2.45, -4.27], "O188": [4.95, -0.42, 1.61], "Ge116": [3.99, 0.29, -4.07], "O159": [3.54, -4.65, -1.5], "O162": [5.58, -0.16, -3.49]}, "top, those over 0.1 Å from the start": {"H195": [0.0, 0.0, 0.0], "H194": [0.67, 0.17, 0.28], "Ge130": [0.05, -2.91, 0.62], "O164": [1.32, -2.82, -0.58], "Ge109": [2.95, -0.4, -1.16], "O158": [3.91, -1.9, -1.05], "Ge121": [3.02, -3.29, -0.5], "O150": [-0.23, -4.62, 0.95], "O147": [3.28, -3.48, 1.19]}, "end, those over 0.1 Å from the start": {"H195": [0.0, 0.0, 0.0], "H194": [0.67, 0.17, 0.28], "Ge130": [0.05, -2.91, 0.62], "O164": [1.32, -2.82, -0.58], "Ge109": [2.95, -0.4, -1.16], "O158": [3.91, -1.9, -1.05], "Ge121": [3.02, -3.29, -0.5], "O150": [-0.23, -4.62, 0.95], "O147": [3.28, -3.48, 1.19]}}, "other_routes_in_r²SCAN": ["Its top lies 0.34 eV under the given one's, and in it Ge116–O162 also breaks, Ge109–O162 also forms and Ge116–O146 also forms."], "run_times": ["r²SCAN relaxation in our DFT code (193 atoms): 110 s on 16 vCPUs (AMD EPYC).", "r²SCAN single point with a search for lower states in our DFT code, 2 runs (192 to 193 atoms): 179 to 378 s each on 16 vCPUs (AMD EPYC).", "sketches of the reaction's routes from a model of springs: 5 s on 2 vCPUs (AMD EPYC).", "searches for saddles and their ends with a learned potential, and not DFT (194 atoms): 59 s on one shared H100.", "r²SCAN single point in our DFT code, 4 runs (194 atoms): 74 to 128 s each on 16 vCPUs (AMD EPYC, Intel Xeon).", "r²SCAN relaxation of a reaction's end in our DFT code, 5 runs (192 to 194 atoms): 158 to 418 s each on 16 vCPUs (AMD EPYC, AMD EPYC 9755, Intel Xeon).", "r²SCAN elastic band in our DFT code, 2 runs (194 atoms): 74 to 96 s each on one H100.", "r²SCAN single point with a search for lower states in our DFT code, 2 runs (194 atoms): 15 to 41 s each on one H100.", "HSE06 single point with a search for lower states in our DFT code, 2 runs (193 to 194 atoms): 42 to 98 s each on one H100.", "HSE06 single point with a search for lower states in our DFT code, 2 runs (192 to 194 atoms): 909 to 2,311 s each on 32 vCPUs (AMD EPYC, Intel Xeon).", "HISS single point with a search for lower states in our DFT code, 3 runs (192 to 194 atoms): 1,437 to 2,386 s each on 32 vCPUs (AMD EPYC, Intel Xeon).", "HISS single point with a search for lower states in our DFT code (193 atoms): 68 s on one H100.", "r²SCAN displacements of hydrogen in our DFT code, 2 runs (194 atoms): 684 to 734 s each on 16 vCPUs (Intel Xeon)."]}